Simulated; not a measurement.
{"formula": "MgCrO(PO4)", "space_group": "C2/c", "property": "effective masses", "method": {"name": "r²SCAN+U without spin–orbit coupling or phonons, as the bare bands' conductivity masses, averaged over each edge's carriers at 300 K", "program": "The DFT code and BoltzTraP2 26.3.1"}, "notes": ["A carrier's mass is the harmonic mean over directions.", "The distance to the next band is the least at one k-point, among the states within 0.1 eV of the edge.", "The moments are held in their order, which a real crystal may have lost at 300 K. Another order, even of nearly the same energy, can halve or double a heavy mass.", "Values are capped at 50 mₑ. A heavier mass is only rough, and the interpolation's noise can make it far too light.", "These masses can depend strongly on the U, and with the same U two codes differed by a quarter in one of our tests. Real carriers in such a crystal may hop as small polarons, which are left out.", "The remaining notes are on the crystal's structure and ground state.", "In our tests on oxides, the gap in r²SCAN with a U missed measured ones by 0.5 eV on average, and was about as often too wide as too narrow.", "r²SCAN+U can choose the wrong magnetic order, or give one to a crystal that really has none."], "caution": "Some of these results are doubtful; see the notes after them.", "values": {"electron_mass_mₑ": 3.1, "electron_masses_by_direction_mₑ": {"at 2° from the normal to the bc plane": 1.7, "along b": 3.4, "at 2° from c": 13}, "electron_density_of_states_mass_mₑ": 3.4, "effective_density_of_conduction_states_at_300_K_per_cm3": 1.6e+20, "distance_to_the_next_conduction_band_of_its_spin_eV": 0.12, "hole_mass_mₑ": 5.3, "hole_masses_by_direction_mₑ": {"at 2° from c": 1.8, "at 2° from the normal to the bc plane": "over 50", "along b": "over 50"}, "hole_density_of_states_mass_mₑ": 17, "effective_density_of_valence_states_at_300_K_per_cm3": 1.8e+21, "distance_to_the_next_valence_band_of_its_spin_eV": 0.0}, "structure": {"cell": {"a": 7.168, "b": 8.06, "c": 6.961, "beta": 117.42}, "sites": [["Mg", "4e", 0, 0.3148, 0.25], ["Cr", "4a", 0, 0, 0], ["P", "4e", 0, 0.6454, 0.25], ["O", "4e", 0, 0.0828, 0.25], ["O", "8f", 0.0284, 0.248, 0.5817], ["O", "8f", 0.183, 0.4799, 0.8602]], "relaxed_in": "r²SCAN+U (U = 1 eV on Cr)", "starting_structure": "a calculated one from the Alexandria database"}, "ground_state": {"method": "r²SCAN+U", "program": "dft", "energy_above_hull_meV_per_atom": 104, "magnetic_order": "antiferromagnetic"}, "notes_on_the_results": {"notes": ["Holes: 1.83 mₑ at 2° from c, 56 at 2° from the normal to the bc plane and 1400 along b, with a harmonic mean of 5.30. Their density-of-states mass, with all bands and valleys, is 17.1 mₑ. Two bands of one spin meet at the edge, to within 5 meV.", "The magnetic cell is twice as large as the crystal's primitive cell. That folds the bands, so the next band can be the same one, brought from another wavevector."], "on_the_method": {"known_error": "We have no test on magnets or on bands as narrow as its electrons' and holes', whose masses depend strongly on the functional and the U, and whose real carriers often hop as small polarons."}}, "run_times": {"this_property": ["r²SCAN+U single point with band energies, 6 runs (32 atoms, 120 k-points, spin-polarised): from 20 s (bands at 1 k-point) to 1.7 min (bands at 320 k-points) on 16 vCPUs (AMD EPYC), summing to 6.1 min.", "BoltzTraP2, band interpolation and Boltzmann transport (32 atoms, 12 bands, 446 irreducible k-points): 6 s on 4 vCPUs (AMD EPYC).", "Together these used 98 vCPU-minutes."]}}